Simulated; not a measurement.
{"formula": "Rb2Li2ThTe4", "space_group": "C2/m", "property": "Bader charges", "method": {"name": "r²SCAN+rVV10, with Bader's analysis of the density", "program": "our DFT code", "known_error": "In our tests on over 100 crystals, our DFT code's and VASP's mean charges of an element differed by 0.01 e in the median, and by about 0.3 e at most, in perchlorates, where our DFT code's match a calculation with all the electrons."}, "notes": ["Sites are numbered by element in the order of the structure's list, and are given only where an element's atoms differ by 0.05 e or more.", "A Bader charge is not an oxidation state: in a salt it's usually smaller, and in an alloy it also counts how the atoms share the space.", "Our own script averages the atoms' charges, and gives any maximum of the density on a bond between two like atoms of a non-metal or metalloid to those atoms.", "The values leave out spin–orbit coupling.", "The remaining notes are on the crystal's structure and ground state.", "The gap in r²SCAN+rVV10 is typically 20 to 30% too narrow, by our tests.", "With spin–orbit coupling a gap in r²SCAN+rVV10 is usually too narrow, so it needn't be nearer the real one than the gap without."], "values": {"mean_charges_e": {"Rb": 0.79, "Li": 0.87, "Th": 2.06, "Te": -1.35}, "charges_of_unlike_sites_e": {"Te1": -1.44, "Te2": -1.26}, "mean_basin_volumes_Å3": {"Rb": 30.3, "Li": 4.0, "Th": 24.1, "Te": 53.6}}, "structure": {"cell": {"a": 16.739, "b": 4.603, "c": 8.503, "beta": 109.98}, "sites": [["Rb", "4i", 0.1375, 0, 0.5643], ["Li", "4i", 0.3177, 0, 0.0115], ["Th", "2a", 0, 0, 0], ["Te", "4i", 0.1973, 0, 0.1775], ["Te", "4i", 0.4835, 0, 0.2407]], "relaxed_in": "r²SCAN+rVV10", "starting_structure": "a calculated one from the Alexandria database"}, "ground_state": {"method": "r²SCAN+rVV10", "program": "our DFT code", "energy_above_hull_meV_per_atom": 0, "magnetic_order": "none"}, "run_times": {"this_property": ["Our DFT code, r²SCAN+rVV10 single point with Bader charges (9 atoms, 128 k-points): 21 s on 4 vCPUs (AMD EPYC)."]}}